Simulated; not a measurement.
{"formula": "BiAlSbO6", "space_group": "P-31c", "property": "orbital make-up of the electronic states", "method": {"name": "r²SCAN, with Löwdin's projections of the states", "program": "our DFT code", "known_error": "In our tests on 61 crystals, our DFT code and VASP agreed within 0.05 eV on a centre and 1 point on a share nine times in ten, but another choice of orbitals often changes a share by 10 to 60% of itself, and typically moves a centre by 0.1 eV, or by 0.3 for an early metal's d and 0.7 for a metal's p."}, "notes": ["Our DFT code projects the states on free atoms' orbitals, made orthogonal by Löwdin's method, and our own script averages over energy, so counts and shares are approximate.", "A shell's centre is the mean energy of the middle 80% of its filled states, over all its element's atoms, and its marks are the means around their 10% and 90% points. Its count includes its share of the bonds, so a formally empty shell has one too.", "What a shell has below the lowest energy that is counted, as in the 2s bands of N, O and F, is left out, so its count can be short.", "Energies are from the Fermi level, and states are counted down to −12 eV, or −17 for Bi 6s and Sb 5s. A shell may have gaps between its marks, so its centre is a mean and needn't be a level. Weight in a distant band can pull a mark far out, and the centre too.", "Densities of states are of both spins, and are converged to about 5%, except beside narrow peaks and in dips. Those at the Fermi level are averaged over about 0.1 eV, so beside a steep edge they take in its tail.", "The rest of the states lies in shells that aren't named, such as most elements' outer s, or in no orbital, as between the atoms.", "These states are calculated without spin–orbit coupling, which would split Bi 6p and Sb 5p.", "The remaining notes are on the crystal's structure and ground state.", "By the formula's charges, its Bi or Sb has a partly filled s shell, so in the real crystal those ions may split into two valences and open a gap. In our tests BaBiO₃, SrBiO₃ and BiO₂ were metals with one Bi site, but had gaps in lower forms with two."], "structure": {"cell": {"a": 5.117, "c": 9.436}, "sites": [["Bi", "2b", 0, 0, 0], ["Al", "2c", "1/3", "2/3", 0.25], ["Sb", "2d", "2/3", "1/3", 0.25], ["O", "12i", 0.0106, 0.368, 0.1392]], "relaxed_in": "r²SCAN", "starting_structure": "a calculated one from the Alexandria database"}, "values": {"filled_shells": {"Bi 6s": {"electrons_per_atom": 1.5, "centre_eV": -8.83, "lower_mark_eV": -10.5, "upper_mark_eV": -0.8}, "Bi 6p": {"electrons_per_atom": 1.2, "centre_eV": -4.76, "lower_mark_eV": -6.7, "upper_mark_eV": -3.0}, "Al 3p": {"electrons_per_atom": 0.6, "centre_eV": -4.39, "lower_mark_eV": -5.9, "upper_mark_eV": -2.7}, "Sb 5s": {"electrons_per_atom": 0.7, "centre_eV": -8.47, "lower_mark_eV": -9.7, "upper_mark_eV": -6.7}, "Sb 5p": {"electrons_per_atom": 1.1, "centre_eV": -5.22, "lower_mark_eV": -6.2, "upper_mark_eV": -3.4}, "O 2p": {"electrons_per_atom": 5.0, "centre_eV": -3.25, "lower_mark_eV": -6.5, "upper_mark_eV": -1.3}}, "states_at_the_fermi_level_per_eV_per_atom": 0.24, "mean_states_per_eV_per_atom_in_ranges_from_the_fermi_level": {"−1.5 to 0 eV": 0.36, "−0.3 to 0 eV": 0.21, "0 to 0.3 eV": 0.25, "0 to 1.5 eV": 0.074}, "shares_at_the_fermi_level_percent": {"O 2p": 69, "Bi 6s": 23, "Sb 5p": 1, "Al 3p": 1, "Bi 6p": 1, "the rest": 5}, "states_at_the_fermi_level_per_eV_per_atom_of_its_element": {"Bi 6s": 0.49, "Bi 6p": 0.016, "Al 3p": 0.017, "Sb 5s": 0.006, "Sb 5p": 0.019, "O 2p": 0.24}}, "ground_state": {"method": "r²SCAN", "program": "our DFT code", "energy_above_hull_meV_per_atom": 70, "magnetic_order": "none"}, "notes_on_the_results": {"notes": ["Within 1.5 eV of the Fermi level the density of states, per eV and atom and averaged over about 0.1 eV, is highest (1.17) at −1.15 eV. It stays above half of that from −2.78 to −1.02 eV, which reaches beyond those 1.5 eV. Within 1.5 eV of the Fermi level it is lowest (0.000) at the upper end of that range."]}, "run_times": {"this_property": ["Our DFT code, r²SCAN single point with density of states (18 atoms, 256 k-points, 1,575-point k-mesh for the density of states): 19 s on 16 vCPUs (AMD EPYC)."]}}